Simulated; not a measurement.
{"material": "amorphous SiO₂/largely crystalline HfO₂ with an oxide layer of B", "family": "dipole layers between amorphous silica and largely crystalline hafnia", "design": {"dopant": "B", "codopant": null, "share": 50}, "added_cations_1e14_per_cm2": {"B": 7.26}, "method": "Learned potentials made this structure. NEP89 quenched the two films, and PET-MAD relaxed them, and then, with every mass set to 25 u, melted the middle of the stack at 5000 K, held it at 3200 K for 4.5 ps, cooled it to 1400 K in 9 ps and then to 100 K, and relaxed it. r²SCAN at 500 eV (PAW, Γ point, dipole correction) then relaxed it for up to 12 steps, towards 0.12 eV/Å. Atoms tagged 0 stayed where the potentials put them, and those tagged 2 moved as one body. A threshold shift is the vacuum step of a blank, which is the same stack with a layer of HfO₂, less this stack's.", "check_against_measurements": "This method missed its check: for six elements, differences between mean shifts were 0.32 V off, where 0.25 was allowed and predicting no change gives 0.44. That supports a large change's direction, and not its size. The other quantities are unchecked. No measured shift was compared for B.", "limits": "There is no silicon channel, gate metal or fixed charge, and the layer was put at the interface by hand. The potentials have no explicit long-range electrostatics. PET-MAD's energies favour large dipoles more than r²SCAN's do, so it probably exaggerates differences between layers. The slab's free faces can set its gap.", "note": "This is one small glass. Its step scatters by about 0.8 V from glass to glass, so only the mean of many is a prediction. A state's shares are as the DFT code divides it among the atoms, and another division would give other shares.", "caution": "Some of these results are doubtful; see the notes after them.", "zero_of_the_shifts": "The blank only adds HfO₂ to HfO₂, which should shift nothing, yet its vacuum step lies 0.26 ± 0.05 V from that of the stack with no layer, for an unknown cause. So the zero of these shifts is unsure by about that much, and those from the blank were mostly more negative than the measured ones. This layer's mean shift is negative from the blank and positive from the stack with no layer, so the calculation doesn't show which way it moves a threshold.", "threshold_shift_of_all_cells_V": {"mean": -0.07, "standard_error": 0.08, "cells": 127, "mean_from_the_stack_with_no_layer": 0.189}, "r2SCAN": {"vacuum_step_hafnia_less_silica_eV": -0.767, "slab_gap_eV": 4.423, "highest_filled_state_shares": {"Si": 0.0, "O": 0.95, "Hf": 0.05, "B": 0.0}, "lowest_empty_state_shares": {"Si": 0.0, "O": 0.4, "Hf": 0.6, "B": 0.0}, "threshold_shift_V": -0.481, "largest_force_left_eV_per_angstrom": 0.036, "dopants": {"B": {"effective_coordination_number": 2.99, "oxygen_bond_angstrom": 1.371, "share_of_its_oxygens_on_Si": 0.24, "share_of_its_oxygens_on_Hf": 0.62}}, "Si_O_Si_bridges": 44, "oxygens_on_one_Si": 7, "O_O_bonds": 0}, "structure_from_the_learned_potentials": {"cell_angstrom": [10.5, 10.5, 29.0], "elements": "Si O O O O O O Si O Si O O Si O Si Si O O O O O O O Si O Si Si Si O Si O O Si O Si O O O Si Si O O O O O O Si Si O O O O O O Si Si O O O O O Si Si O O O O Si O Si O Si Hf O O Hf O O Hf Hf Hf O O Hf O O Hf O O O O O O Hf Hf O O Hf O O O O O O O O Hf O O Hf O O Hf Hf O O Hf O O O O O O Hf O Hf O O O Hf O O O Hf Hf Hf Hf O O O O O Hf Hf B O B O O O O B O O O B B O O B B O O B", "tags": "11101010101011101001100101010110001111101001011000011100110100110100000121111222111222112121221211121112111222122122121122212111121221212121222211111111111111111111", "positions_angstrom": [[8.247, 3.646, 11.952], [2.061, 1.149, 12.567], [0.454, 5.221, 12.868], [4.388, 4.452, 6.316], [3.942, 8.101, 11.026], [7.135, 4.186, 6.248], [1.975, 3.675, 11.51], [8.097, 5.47, 6.624], [6.747, 3.068, 12.107], [2.338, 1.19, 6.06], [6.164, 1.507, 10.029], [5.652, 2.505, 7.693], [5.251, 6.202, 9.154], [8.364, 5.081, 12.746], [9.584, 6.058, 13.209], [0.326, 8.301, 8.685], [8.219, 9.628, 11.52], [5.387, 7.601, 8.293], [7.51, 8.94, 7.227], [6.013, 0.462, 12.335], [2.756, 7.75, 13.608], [2.685, 3.723, 8.028], [7.8, 0.941, 7.817], [1.131, 5.068, 11.397], [9.202, 10.196, 5.671], [5.816, 1.869, 11.579], [0.176, 9.542, 6.003], [2.813, 7.288, 10.169], [9.549, 5.746, 5.923], [2.751, 2.259, 11.642], [9.47, 7.44, 12.367], [5.148, 8.707, 6.031], [6.307, 1.23, 8.465], [0.181, 9.492, 7.617], [0.986, 0.09, 13.187], [4.52, 6.319, 12.992], [9.758, 8.401, 9.879], [3.612, 6.181, 9.247], [9.622, 4.278, 9.239], [5.132, 10.328, 6.288], [4.313, 3.131, 15.616], [1.743, 5.409, 6.088], [5.978, 4.854, 8.53], [2.076, 6.355, 11.266], [0.517, 6.892, 7.895], [2.734, 1.684, 10.1], [5.133, 7.31, 11.816], [0.481, 6.482, 6.321], [0.49, 7.967, 5.535], [2.345, 2.781, 5.602], [3.814, 0.568, 5.742], [5.84, 6.381, 10.671], [1.814, 8.324, 9.438], [8.548, 3.7, 10.358], [2.765, 4.144, 6.458], [6.256, 7.944, 6.963], [0.228, 3.176, 8.754], [6.161, 8.334, 12.495], [8.501, 5.274, 8.199], [4.321, 2.406, 11.912], [6.557, 0.323, 5.625], [7.849, 10.387, 6.556], [7.002, 9.713, 12.582], [0.34, 9.669, 12.012], [1.267, 0.123, 5.43], [0.026, 5.258, 10.236], [5.297, 0.058, 7.913], [2.272, 2.344, 8.773], [1.971, 1.234, 7.644], [5.749, 4.013, 7.139], [7.004, 6.656, 6.344], [9.594, 8.774, 11.455], [9.931, 2.241, 23.134], [4.647, 0.497, 19.749], [1.872, 0.565, 19.965], [0.226, 5.767, 19.385], [9.906, 0.79, 19.488], [3.534, 3.99, 23.561], [2.091, 7.489, 22.039], [4.682, 5.738, 23.127], [1.029, 5.84, 15.736], [7.702, 10.005, 14.011], [4.499, 7.336, 19.331], [9.93, 5.741, 23.143], [5.931, 5.739, 21.542], [5.973, 0.488, 23.508], [0.793, 2.334, 19.256], [9.71, 3.751, 19.453], [8.782, 7.492, 23.57], [2.21, 2.124, 17.941], [8.785, 0.497, 23.569], [1.728, 9.429, 18.125], [8.783, 3.989, 23.564], [4.68, 9.236, 23.133], [0.3, 9.496, 19.497], [0.681, 9.234, 21.558], [7.117, 0.29, 19.395], [4.565, 5.109, 16.121], [9.868, 6.385, 14.781], [0.724, 3.992, 23.507], [9.952, 7.62, 19.822], [2.992, 5.624, 14.71], [6.669, 8.31, 17.552], [3.209, 9.237, 21.745], [9.37, 9.297, 17.968], [5.509, 6.85, 16.059], [2.824, 7.754, 17.933], [8.461, 2.242, 21.745], [0.725, 0.491, 23.508], [7.347, 7.491, 22.036], [7.314, 3.946, 19.968], [3.533, 7.489, 23.56], [9.932, 9.24, 23.145], [3.768, 5.446, 19.673], [8.46, 9.243, 21.758], [3.205, 5.739, 21.744], [8.548, 0.702, 17.881], [0.688, 2.24, 21.552], [5.7, 3.884, 17.294], [7.154, 7.756, 19.962], [0.679, 5.744, 21.556], [3.212, 2.238, 21.751], [5.974, 3.996, 23.508], [5.897, 2.302, 19.339], [3.534, 0.487, 23.564], [5.656, 9.11, 19.344], [0.986, 6.462, 17.6], [4.581, 3.724, 19.75], [1.842, 4.265, 19.836], [7.348, 0.492, 22.041], [2.046, 7.093, 19.798], [8.459, 5.742, 21.755], [5.973, 7.485, 23.504], [8.388, 7.574, 18.462], [7.344, 3.992, 22.036], [3.235, 0.509, 18.353], [4.68, 2.239, 23.14], [7.844, 2.575, 18.323], [5.934, 2.245, 21.557], [9.455, 2.815, 15.046], [0.724, 7.491, 23.517], [5.934, 9.235, 21.551], [2.096, 3.989, 22.035], [2.097, 0.488, 22.037], [4.983, 2.81, 16.742], [3.418, 5.634, 17.621], [2.192, 8.46, 14.643], [7.564, 0.247, 16.242], [2.136, 7.852, 15.868], [4.937, 1.68, 17.527], [9.238, 2.564, 12.671], [3.409, 6.553, 13.751], [0.606, 3.994, 16.226], [10.388, 0.963, 13.97], [10.136, 2.041, 17.236], [6.052, 8.067, 16.33], [9.672, 2.124, 13.891], [1.659, 9.68, 14.359], [4.223, 9.28, 17.751], [10.253, 2.916, 16.187], [8.36, 3.512, 19.208], [6.106, 9.026, 15.37], [9.023, 5.8, 18.213], [7.124, 9.96, 15.25]]}, "structure_after_r2SCAN": {"cell_angstrom": [10.5, 10.5, 29.0], "elements": "Si O O O O O O Si O Si O O Si O Si Si O O O O O O O Si O Si Si Si O Si O O Si O Si O O O Si Si O O O O O O Si Si O O O O O O Si Si O O O O O Si Si O O O O Si O Si O Si Hf O O Hf O O Hf Hf Hf O O Hf O O Hf O O O O O O Hf Hf O O Hf O O O O O O O O Hf O O Hf O O Hf Hf O O Hf O O O O O O Hf O Hf O O O Hf O O O Hf Hf Hf Hf O O O O O Hf Hf B O B O O O O B O O O B B O O B B O O B", "tags": "11101010101011101001100101010110001111101001011000011100110100110100000121111222111222112121221211121112111222122122121122212111121221212121222211111111111111111111", "positions_angstrom": [[8.218, 3.648, 11.832], [1.973, 1.292, 12.551], [0.367, 5.292, 12.811], [4.388, 4.452, 6.316], [3.945, 8.133, 10.963], [7.135, 4.186, 6.248], [2.004, 3.781, 11.483], [8.097, 5.47, 6.624], [6.76, 3.011, 12.093], [2.338, 1.19, 6.06], [6.146, 1.499, 10.024], [5.652, 2.505, 7.693], [5.229, 6.196, 9.146], [8.283, 5.111, 12.566], [9.463, 6.102, 13.082], [0.326, 8.301, 8.685], [8.178, 9.706, 11.516], [5.387, 7.601, 8.293], [7.51, 8.94, 7.227], [5.922, 0.43, 12.308], [2.703, 7.942, 13.532], [2.685, 3.723, 8.028], [7.8, 0.941, 7.817], [1.098, 5.131, 11.37], [9.202, 10.196, 5.671], [5.783, 1.852, 11.57], [0.176, 9.542, 6.003], [2.805, 7.321, 10.131], [9.549, 5.746, 5.923], [2.736, 2.349, 11.636], [9.408, 7.499, 12.277], [5.148, 8.707, 6.031], [6.307, 1.23, 8.465], [0.181, 9.492, 7.617], [0.903, 0.234, 13.162], [4.383, 6.388, 12.957], [9.755, 8.463, 9.864], [3.586, 6.19, 9.221], [9.618, 4.273, 9.2], [5.132, 10.328, 6.288], [3.881, 3.367, 15.411], [1.743, 5.409, 6.088], [5.978, 4.854, 8.53], [2.015, 6.438, 11.233], [0.517, 6.892, 7.895], [2.718, 1.721, 10.116], [5.091, 7.313, 11.788], [0.481, 6.482, 6.321], [0.49, 7.967, 5.535], [2.345, 2.781, 5.602], [3.814, 0.568, 5.742], [5.79, 6.344, 10.672], [1.821, 8.364, 9.398], [8.497, 3.667, 10.242], [2.765, 4.144, 6.458], [6.256, 7.944, 6.963], [0.246, 3.175, 8.744], [6.169, 8.296, 12.436], [8.501, 5.274, 8.199], [4.31, 2.444, 11.902], [6.557, 0.323, 5.625], [7.849, 10.387, 6.556], [6.944, 9.706, 12.562], [0.276, 9.774, 12.004], [1.267, 0.123, 5.43], [-0.01, 5.263, 10.206], [5.297, 0.058, 7.913], [2.272, 2.344, 8.773], [1.971, 1.234, 7.644], [5.749, 4.013, 7.139], [7.004, 6.656, 6.344], [9.556, 8.862, 11.428], [9.262, 2.484, 22.953], [4.011, 0.739, 19.578], [1.241, 0.78, 19.777], [-0.39, 6.0, 19.2], [9.291, 1.006, 19.346], [2.864, 4.233, 23.38], [1.421, 7.732, 21.858], [4.012, 5.981, 22.946], [0.742, 5.939, 15.657], [7.556, 9.975, 14.034], [3.897, 7.565, 19.161], [9.26, 5.983, 22.962], [5.262, 5.982, 21.361], [5.304, 0.731, 23.327], [0.186, 2.566, 19.091], [9.096, 4.0, 19.288], [8.112, 7.734, 23.388], [1.648, 2.385, 17.816], [8.115, 0.74, 23.388], [1.131, 9.641, 17.926], [8.113, 4.232, 23.383], [4.011, 9.479, 22.952], [-0.301, 9.72, 19.302], [0.011, 9.477, 21.376], [6.497, 0.542, 19.247], [4.168, 5.324, 16.036], [9.616, 6.431, 14.657], [0.055, 4.235, 23.326], [9.337, 7.851, 19.636], [2.705, 5.772, 14.554], [6.097, 8.627, 17.385], [2.539, 9.48, 21.564], [8.771, 9.535, 17.79], [5.043, 7.095, 15.914], [2.264, 7.984, 17.792], [7.791, 2.484, 21.564], [0.055, 0.733, 23.326], [6.677, 7.734, 21.855], [6.691, 4.192, 19.783], [2.863, 7.731, 23.379], [9.262, 9.483, 22.964], [3.148, 5.681, 19.532], [7.79, 9.486, 21.577], [2.536, 5.982, 21.563], [7.944, 0.933, 17.754], [0.018, 2.482, 21.371], [5.15, 4.012, 17.237], [6.528, 7.997, 19.784], [0.01, 5.986, 21.375], [2.542, 2.48, 21.57], [5.304, 4.238, 23.327], [5.266, 2.562, 19.146], [2.864, 0.73, 23.383], [5.042, 9.366, 19.174], [0.439, 6.68, 17.435], [3.942, 3.958, 19.591], [1.215, 4.515, 19.66], [6.678, 0.734, 21.86], [1.429, 7.338, 19.638], [7.789, 5.985, 21.574], [5.303, 7.728, 23.322], [7.784, 7.811, 18.302], [6.675, 4.235, 21.855], [2.62, 0.732, 18.17], [4.01, 2.482, 22.959], [7.264, 2.805, 18.16], [5.264, 2.488, 21.376], [9.166, 2.927, 14.865], [0.054, 7.734, 23.336], [5.265, 9.478, 21.37], [1.426, 4.231, 21.854], [1.427, 0.73, 21.856], [4.443, 2.976, 16.568], [2.877, 5.837, 17.424], [2.044, 8.593, 14.541], [6.995, 0.56, 16.059], [1.806, 7.941, 15.716], [4.335, 1.841, 17.327], [9.295, 2.627, 12.505], [3.243, 6.692, 13.659], [0.209, 4.128, 16.156], [10.299, 1.083, 13.964], [9.592, 2.244, 17.133], [5.538, 8.344, 16.149], [9.569, 2.218, 13.78], [1.607, 9.856, 14.321], [3.64, 9.507, 17.582], [9.838, 3.075, 16.075], [7.752, 3.755, 19.04], [5.641, 9.27, 15.16], [8.417, 6.043, 18.017], [6.727, 10.147, 15.123]]}, "notes_on_the_results": {"known_limit": "The melt's height was fixed by an assumed volume for each oxide, mostly near its crystal's, so the added thickness largely repeats that input, and says little about which volumes suit a glass. Also, the blank's own HfO₂ opens about two Si–O–Si bridges a cell, and leaves about four more oxygens on one Si, so a gain in bridges against the blank needn't mean that a layer makes any. "}, "run_times": ["melt and quench of 2 cells with the learned potential PET-MAD, 64 runs (164 atoms): 2,351 to 4,803 s each on 4 vCPUs (AMD EPYC, Intel Xeon).", "r²SCAN relaxation, 128 runs (164 atoms): 96 to 655 s each on 16 vCPUs (AMD EPYC, Intel Xeon).", "HSE06 single point, 4 runs (164 atoms): 414 to 902 s each on 16 vCPUs (AMD EPYC, Intel Xeon)."]}